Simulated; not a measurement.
{"formula": "V4O5(PO4)2", "space_group": "P1", "property": "band gap and magnetic moments under pressure", "method": {"name": "r²SCAN+U (U = 1 eV on V), from cells of slightly less and more volume with the shape and atoms relaxed, at 0 K", "program": "dft", "known_error": "In our tests of r²SCAN on nine mostly stiff crystals without moments, the gap's dE/d ln V was on average 1.0 eV from the measured one and its dE/dP 7 meV per GPa, though a soft crystal's error per GPa can be many times that, and those tests say nothing of a magnet's slopes."}, "notes": ["The remaining notes are on the crystal's structure and ground state.", "r²SCAN+U can choose the wrong magnetic order, or give one to a crystal that really has none.", "A U can give moments to a compound with one d electron that really has none, as it does the metal SrVO₃, and VO₂, whose ions really pair."], "caution": "Some of these results are doubtful; see the notes after them.", "structure": {"cell": {"a": 4.87, "b": 4.922, "c": 8.651, "alpha": 88.83, "beta": 79.67, "gamma": 80.52}, "sites": [["V", "1a", 0, 0, 0], ["V", "1a", 0.144, 0.2917, 0.3558], ["V", "1a", 0.3114, 0.4901, 0.7431], ["V", "1a", 0.4833, 0.7254, 0.4149], ["P", "1a", 0.5522, 0.5477, 0.0596], ["P", "1a", 0.8153, 0.9683, 0.6439], ["O", "1a", 0.0292, 0.9773, 0.4882], ["O", "1a", 0.0951, 0.1031, 0.158], ["O", "1a", 0.1599, 0.256, 0.846], ["O", "1a", 0.2733, 0.4635, 0.5264], ["O", "1a", 0.3633, 0.6866, 0.9426], ["O", "1a", 0.3632, 0.5603, 0.2286], ["O", "1a", 0.5022, 0.0337, 0.3329], ["O", "1a", 0.5772, 0.8039, 0.6212], ["O", "1a", 0.6454, 0.2462, 0.0142], ["O", "1a", 0.6863, 0.26, 0.696], ["O", "1a", 0.7937, 0.7004, 0.0683], ["O", "1a", 0.8259, 0.4939, 0.3701], ["O", "1a", 0.9795, 0.8167, 0.7673]], "relaxed_in": "r²SCAN+U (U = 1 eV on V)", "starting_structure": "a calculated one from the Materials Project"}, "values": {"gap_slope_with_pressure_meV_per_GPa": -1.6, "gap_slope_with_log_volume_eV": 0.17, "least_direct_gap_slope_with_log_volume_eV": 0.3, "log_moment_slope_with_log_volume": 0.21, "hydrostatic_bulk_modulus_GPa": 111}, "ground_state": {"method": "r²SCAN+U", "program": "dft", "energy_above_hull_meV_per_atom": 0, "band_gap_eV": 1.16, "magnetic_order": "ferromagnetic"}, "notes_on_the_results": {"notes": ["With 2% less and more volume (steps of 0.02 in ln V), and the shape and atoms relaxed, in the same magnetic order, the pressure changes by +2.40 and −2.04 GPa, which is a bulk modulus of 111 GPa. Each 1% of volume changes a by 0.49%, b by 0.28% and c by 0.22%, and the angles too.", "The r²SCAN+U gap changes by −7 meV when squeezed and by 0 meV when stretched, so dE/d ln V is 0.17 eV and dE/dP is −1.6 meV per GPa. The two sides differ, so that slope is rough.", "The least direct gap changes by −9 meV when squeezed and by +3 meV when stretched, so its dE/d ln V is 0.30 eV and its dE/dP is −2.7 meV per GPa. The two sides differ, so that slope is rough.", "The integral of the spin density's size, which is 0.28 μB per atom, changes by −0.44% when squeezed and by +0.41% when stretched, so d ln m/d ln V is 0.21. The net moment doesn't change.", "A slope of under 1 eV in the volume is within the method's error, so even its sign is unsure.", "The remaining notes are on the crystal's structure and ground state.", "The gap depends on the magnetic order: on the k-points of the final runs in r²SCAN+U, an order with opposed spins at +2.3 meV per V has a gap about 0.3 eV wider than the given order's."]}, "run_times": {"this_property": ["r²SCAN+U relaxation in a fixed cell, 11 runs (19 atoms, 224 k-points, spin-polarised): from 81 s (3 steps) to 3.2 min (6 steps) on 16 vCPUs (AMD EPYC), summing to 26 min.", "r²SCAN+U single point with band energies, 3 runs (19 atoms, 224 k-points, bands at 107 k-points, spin-polarised): 51 s each on 16 vCPUs (AMD EPYC), summing to 2.5 min.", "Together these used 7.5 vCPU-hours."]}}